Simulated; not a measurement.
{"formula": "Sr2Ag4Zn3Sn", "space_group": "P-4m2", "property": "relaxed structure and formation energy", "method": {"name": "r²SCAN", "program": "dft", "known_error": "On alloys and other crystals with few anions or none in our tests, it missed measured formation enthalpies by 0.05 eV per atom and volumes by 1.5% on average. Its competing phases and elements may have used any of our builds. Put on one zero, their energies agreed within 0.13 meV per atom in nine of ten, but about one magnetic run in fifty ended in another state."}, "notes": ["A learned potential took the relaxation's first steps, and DFT finished it. No distortion of lower symmetry was looked for, except any that an order of spins or orbitals brings, so the crystal may be unstable against one.", "The values with spin–orbit coupling rest on a further run, with no atom moved. All the others leave it out.", "The hull is built from a list of measured and predicted phases of these elements, in the same method. Most of those were relaxed by a learned potential and then loosely by DFT, which in a few left the potential's cell as it was.", "In our tests the cohesive energies of 22 transition metals missed by 0.4 eV per atom on average, and a compound carries its elements' errors in proportion.", "The states at the Fermi level are averaged over about 0.1 eV.", "A label such as Ag1 counts that element's sites, in the structure's order.", "The formation energy is relative to fcc Sr (ferromagnetic in r²SCAN, unlike the real metal; the moments lower that metal by about 8 meV per Sr atom), fcc Ag, hcp Zn and grey Sn.", "Our list of phases has no other structure of this formula, so none was compared.", "r²SCAN puts grey tin, the reference for Sn, about 0.1 eV per atom too far below white tin, the metal (against the real difference in Mehl et al., arXiv:2010.07168). So a metal's formation energy can be about 0.1 eV too high for each Sn atom, as our fit to measured intermetallics also finds, with a wide scatter. That changes its energy above the hull only where elemental Sn is a competing phase."], "structure": {"cell": {"a": 4.492, "c": 11.159}, "sites": [["Sr", "2g", 0, 0.5, 0.2459], ["Ag", "1a", 0, 0, 0], ["Ag", "1b", 0.5, 0.5, 0], ["Ag", "2g", 0, 0.5, 0.6459], ["Zn", "1c", 0.5, 0.5, 0.5], ["Zn", "2g", 0, 0.5, 0.8773], ["Sn", "1d", 0, 0, 0.5]], "relaxed_in": "r²SCAN", "before_relaxation": {"source": "a calculated one from the Alexandria database", "space_group": "P-4m2", "cell": {"a": 4.519, "c": 11.383}, "sites": [["Sr", "2g", 0, 0.5, 0.244], ["Ag", "1a", 0, 0, 0], ["Ag", "1b", 0.5, 0.5, 0], ["Ag", "2g", 0, 0.5, 0.647], ["Zn", "1c", 0.5, 0.5, 0.5], ["Zn", "2g", 0, 0.5, 0.876], ["Sn", "1d", 0, 0, 0.5]]}}, "values": {"formation_energy_eV_per_atom": -0.241, "energy_above_hull_meV_per_atom": 82, "cohesive_energy_eV_per_atom": 2.52, "band_gap_eV": 0.0, "states_at_fermi_level_per_eV_per_atom": 0.44, "unenhanced_sommerfeld_coefficient_mJ_per_K2_per_mol_of_atoms": 1.03, "density_g_per_cm3": 6.8, "volume_Å3_per_atom": 22.52, "magnetic_order": "none", "formation_energy_with_spin_orbit_eV_per_atom": -0.242, "band_gap_with_spin_orbit_eV": 0.0, "states_at_fermi_level_with_spin_orbit_per_eV_per_atom": 0.43, "dimensions_of_bonding": 3, "is_polar": false, "nearest_neighbours_Å": {"Ag–Zn": 2.58, "Ag–Sn": 2.77, "Sr–Ag": 3.4}, "neighbours": {"Sr": "8 Ag (4 at 3.40 and 4 at 3.55 Å), 6 Zn (4 at 3.46 and 2 at 3.62 Å) and 2 Sn at 3.62 Å", "Ag1 and Ag2": "4 Zn at 2.63 Å, 4 Ag at 3.18 Å and 4 Sr at 3.55 Å [distorted cuboctahedron]", "Ag3": "3 Zn (1 at 2.58 and 2 at 2.77 Å), 2 Sn at 2.77 Å and 4 Sr at 3.40 Å", "Zn1": "4 Ag at 2.77 Å, 4 Sn at 3.18 Å and 4 Sr at 3.62 Å [distorted cuboctahedron]", "Zn2": "5 Ag (1 at 2.58 and 4 at 2.63 Å) and 4 Sr at 3.46 Å", "Sn": "4 Ag at 2.77 Å, 4 Zn at 3.18 Å and 4 Sr at 3.62 Å [distorted cuboctahedron]"}, "lowest_mixture_of_other_formulas": [{"formula": "SrAg5", "space_group": "P6/mmm", "share_of_atoms": 0.425, "formation_energy_eV_per_atom": -0.181, "structure_is_from": "the Materials Project"}, {"formula": "SrZnSn", "space_group": "P6_3/mmc", "share_of_atoms": 0.3, "formation_energy_eV_per_atom": -0.62, "structure_is_from": "the Materials Project"}, {"formula": "Sr4Zn51", "space_group": "R-3", "share_of_atoms": 0.191, "formation_energy_eV_per_atom": -0.219, "structure_is_from": "the Materials Project"}, {"formula": "Sr2Ag6Zn3", "space_group": "R-3c", "share_of_atoms": 0.084, "formation_energy_eV_per_atom": -0.226, "structure_is_by_analogy": true}], "energy_above_that_mixture_meV_per_atom": 82}, "notes_on_the_results": {"notes": ["No lower state came from starting with parallel spins."]}, "run_times": {"relaxation_and_ground_state": ["The learned potential PET-MAD, first guess at the structure, which DFT may not use (10 atoms): 10 s on 4 vCPUs (Intel Xeon).", "r²SCAN single point, 5 runs (10 atoms): from 11 s (144 k-points, light settings) to 25 s (144 k-points, spin-polarised, light settings) on 4 vCPUs (AMD EPYC), summing to 1.7 min.", "r²SCAN relaxation, 2 runs (10 atoms): 16 s (192 k-points, 7 steps) and 18 s (384 k-points, 5 steps) on 16 vCPUs (AMD EPYC).", "r²SCAN single point with band energies (10 atoms, 196 k-points, bands at 121 k-points): 15 s on 16 vCPUs (AMD EPYC).", "r²SCAN single point with density of states (10 atoms, 147 k-points, 1,176-point k-mesh for the density of states): 17 s on 16 vCPUs (AMD EPYC).", "r²SCAN+SOC single point with density of states (10 atoms, 147 k-points, 1,176-point k-mesh for the density of states): 43 s on 16 vCPUs (AMD EPYC).", "Together these used 37 vCPU-minutes."]}}